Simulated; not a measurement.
{"formula": "Sb2Te3", "space_group": "R-3m", "property": "a dopant's or impurity's charge states, levels and formation energy", "of": {"defect": "Co on Sb's site"}, "series": ["Guests on Sb's site in Sb2Te3 (R-3m)", "Co on Sb's site in different crystals"], "results": {"r²SCAN+rVV10": {"method": {"name": "r²SCAN+rVV10 supercell at one k-point, searched from several starting structures in PBEsol, corrected for its size, and set against HSE06's band edges, with the energies of the states that are stable or nearly so from a larger supercell of 95 atoms at four k-points", "program": "VASP 6.6.1 for the supercells and the alignment of the band edges, and our DFT code for the host's permittivities, gap in HSE06 and competing phases, with our own scripts for the search, the relaxations and the size correction", "known_error": "As it's run here, against 45 measured levels of 3d metals on a site (19 in Si or Ge), this method was 0.21 eV off on average, or 17% of the gap (101% at worst), and mostly too high, where guessing mid-gap is 24% off. Any that it didn't find in the gap (8) count as at its edge. That missed our pass mark, since it often mistook the change from one guest to another. As it's run here, 30 levels of 3d metals were 0.19 eV from measured ones on average, or 22% of their mean depth, and mostly too high. Any that it didn't find in the gap (1) count as at its edge. For impurities of all sorts it missed our pass mark in Ge, since it lacked over a fifth of the levels and it often mistook the change from one guest to another: 29 levels were 24% of the gap off on average, and mostly too high. The tests of the method as it's run here weren't blind: the calculation, and our rules for which values count, were refined after results on those cases had been seen, though nothing was fitted to them. With earlier builds and no larger supercell, a blind test passed our mark on 28 levels of Ti to Cu, nearly all in tetrahedral semiconductors, whose depths were 0.18 eV from measured ones on average (21% of the mean depth), though both in gaps of over 3.5 eV were 0.8 eV too high. Formation energies were checked only for 8 interstitial 3d metals in Si, and were 0.43 eV (16%) from measured ones on average, and mostly too low.", "formation_energies": "They are VASP's, all lowered by 0.01 eV, which is our DFT code's difference from it on single points at a charge of −2, each with its own elements. That is because VASP's PAW files here are lighter."}, "values": {"host_band_gap_in_HSE06_eV": 0.43, "stable_charges": [0, -1, -2], "further_charges_may_be_stable": true, "transition_levels": [{"charges": "0/-1", "above_valence_band_eV": null, "below_conduction_band_eV": null}, {"charges": "-1/-2", "above_valence_band_eV": 0.17, "below_conduction_band_eV": 0.26}], "formation_energy_with_fermi_level_at_valence_band_top_eV": {"0": null, "-1": 1.02, "-2": 1.19}, "formation_energy_with_fermi_level_in_mid_gap_eV": 0.76, "growth_for_these_energies": {"favours_the_defect": "most", "chemical_potentials_from_elements_at_0_K_eV": {"Co": -0.37, "Sb": -0.14}, "in_equilibrium_with": ["solid CoTe₂ from the Materials Project", "solid CoSbTe (structure by analogy)"]}, "unpaired_electrons": {"-1": 3, "-2": 2}, "capture_of_a_carrier": {"check_of_the_relaxation_energy": {"method": "r²SCAN+rVV10 in VASP, on its own structures, corrected for each cell's size", "in_the_first_supercell_at_one_k_point_eV": 0.09, "in_95_atoms_with_four_k_points_eV": 0.12}, "charge_before": -1, "captures": "electron", "zero_phonon_line_eV": 0.26, "relaxation_energy_eV": 0.09, "mean_phonon_energy_meV": null, "huang_rhys_factor": null, "classical_barrier_to_nonradiative_capture_eV": null, "emission_peak_if_radiative_eV": 0.17, "emission_width_at_300_K_eV": 0.16}}, "bader_charges": {"method": "Bader's partition of r²SCAN+rVV10's density in our DFT code, on VASP's structures and spins, in units of e. They are usually much smaller than formal charges.", "by_the_cell's_charge": {"−1": {"guest": 0.61, "atom_that_it_replaces": 0.59, "nearest_neighbours": [{"element": "Te", "count": 6, "mean_charge": -0.48, "in_the_perfect_crystal": -0.42}]}, "−2": {"guest": 0.41, "atom_that_it_replaces": 0.59, "nearest_neighbours": [{"element": "Te", "count": 6, "mean_charge": -0.47, "in_the_perfect_crystal": -0.42}]}}}, "second_code": {"method": "Our DFT code repeated the stable states in r²SCAN+rVV10 as single points on VASP's structures and spins, with its own PAW files and its own energies of the elements. It then searched each for a lower electronic state, with the spin free and the atoms held. The structures, the band edges, any change in a larger supercell and any hydrogen-like estimate are taken from the first calculation, so those aren't checked.", "levels_above_valence_band": {"(−1/−2)": {"VASP_eV": 0.17, "dft_eV": 0.18, "difference_as_percent_of_the_gap": 2.3}}, "formation_energy_from_the_elements_in_mid_gap": {"VASP_eV": 0.54, "dft_eV": 0.53, "difference_as_percent": -2.0}, "search_by_charge": {"−1": "It found no state more than 0.05 eV lower.", "−2": "It found no state more than 0.05 eV lower."}}}, "HSE06": {"method": {"name": "HSE06 supercell at one k-point, with the atoms relaxed from where r²SCAN+rVV10 left them after a search in PBEsol, and corrected for its size, with r²SCAN+rVV10's changes of energy in a larger supercell of 95 atoms at four k-points", "program": "Our DFT code, after the semilocal runs in VASP 6.6.1, with our own scripts for the search, the relaxations and the size correction", "known_error": "As it's run here, against 45 measured levels of 3d metals on a site (19 in Si or Ge), this method was 0.18 eV off on average, or 16% of the gap (101% at worst), where guessing mid-gap is 24% off. Any that it didn't find in the gap (7) count as at its edge. That missed our pass mark, since it often mistook the change from one guest to another. As it's run here, 30 levels of 3d metals were 0.18 eV from measured ones on average, or 21% of their mean depth. Any that it didn't find in the gap (5) count as at its edge. For impurities of all sorts it missed our pass mark in Ge, since it lacked over a fifth of the levels and it often mistook the change from one guest to another: 30 levels were 24% of the gap off on average, and mostly too high. The tests of the method as it's run here weren't blind: the calculation, and our rules for which values count, were refined after results on those cases had been seen, though nothing was fitted to them."}, "values": {"host_band_gap_eV": 0.47, "stable_charges": [0, -1, -2], "further_charges_may_be_stable": true, "transition_levels": [{"charges": "0/-1", "above_valence_band_eV": null, "below_conduction_band_eV": null}, {"charges": "-1/-2", "above_valence_band_eV": 0.4, "below_conduction_band_eV": 0.07}]}}, "DD-RSH-CAM": {"method": {"name": "DD-RSH-CAM supercell at one k-point, with the atoms relaxed from where r²SCAN+rVV10 left them after a search in PBEsol, and corrected for its size, with r²SCAN+rVV10's changes of energy in a larger supercell of 95 atoms at four k-points", "program": "Our DFT code, after the semilocal runs in VASP 6.6.1, with our own scripts for the search, the relaxations and the size correction", "known_error": "As it's run here, against 42 measured levels of 3d metals on a site (19 in Si or Ge), this method was 0.23 eV off on average, or 19% of the gap (89% at worst), where guessing mid-gap is 24% off. Any that it didn't find in the gap (7) count as at its edge. That missed our pass mark, since it often mistook the change from one guest to another. It gave no value for 3 more. As it's run here, 27 levels of 3d metals were 0.44 eV from measured ones on average, or 51% of their mean depth. We count that as a miss. Any that it didn't find in the gap (7) count as at its edge. It gave no value for 3 more, which may be the harder ones. For impurities of all sorts it missed our pass mark in Ge, since it lacked over a fifth of the levels and it often mistook the change from one guest to another: 30 levels were 23% of the gap off on average, and mostly too high. The tests of the method as it's run here weren't blind: the calculation, and our rules for which values count, were refined after results on those cases had been seen, though nothing was fitted to them."}, "values": {"host_band_gap_eV": 0.28, "stable_charges": [0, -1], "further_charges_may_be_stable": true, "transition_levels": [{"charges": "0/-1", "above_valence_band_eV": null, "below_conduction_band_eV": null}]}}}, "agreement": "The functionals r²SCAN+rVV10, HSE06 and DD-RSH-CAM agree that this defect can turn negative (an acceptor level), but not on its charges: in r²SCAN+rVV10 and HSE06 it is stable at a charge of 0, −1 and −2; in DD-RSH-CAM at 0 and −1. A level counts here however deep it is, and needn't dope the crystal. Further charges may be stable in each. The one level that can be compared is (−1/−2): r²SCAN+rVV10 and HSE06 put it 40% and 85% of the way up their gaps, and differ by 45% of the gap. Levels that aren't settled in r²SCAN+rVV10, HSE06 and DD-RSH-CAM are left out of this comparison, and may differ more. These results aren't independent: the hybrids start from r²SCAN+rVV10's structures and spins, or from each other's, and try no other charge, and r²SCAN+rVV10 takes HSE06's band edges.", "formation_energy_from_the_elements_in_mid_gap": {"about": "The guest comes from its element at 0 K, and any atom that it replaces returns to its own, so no compound limits their chemical potentials. The Fermi level is in the middle of HSE06's gap, and each method has its own lowest charge there. The elements have r²SCAN's structures and magnetic orders in each method, but for weak moments and moves worth under 0.05 eV, and any change that r²SCAN found in a larger supercell is added in each. Unless it's noted otherwise, the r²SCAN and rev-vdW-DF2 values are VASP's, shifted by our DFT code's difference from it on single points in r²SCAN. The HSE06 value comes from the same code and supercells as its levels, with no dispersion forces. The rev-vdW-DF2 value comes from single points in VASP on r²SCAN's structures and spins, at each charge within 0.5 eV of the lowest in r²SCAN. HSE06's and rev-vdW-DF2's formation energies haven't been checked against measurements. The charge in mid-gap is −2 in r²SCAN+rVV10, 0 in rev-vdW-DF2.", "r²SCAN+rVV10": {"program": "VASP, shifted towards our DFT code", "charge": -2, "energy_eV": 0.53}, "HSE06": {"no_value": "It isn't settled in this method."}, "rev-vdW-DF2": {"program": "VASP, shifted towards our DFT code", "charge": 0, "energy_eV": 0.86}, "agreement": {"on_the_sign": "they agree", "spread_eV": 0.33, "spread_as_percent_of_the_mean_size": 47}}, "explaining_quantities": {"about": "These are for the first supercell, and the charges that came out stable, except those whose energy is only an estimate. Each functional relaxes from the last one's structure, and stops once it's predicted to gain under 8 meV more (16 in r²SCAN, after its first step), so distances may be a few hundredths of an Å off its own minimum, or still the last one's. One k-point can split bonds that should be equal, by as much as 6% for a soft centre in a narrow gap, and so a splitting of that size doesn't show a real distortion. A guest's move off its site may be false too. Orbitals are Kohn–Sham ones at the supercell's one k-point, which misses the band edges, and count from that functional's own valence-band top with no correction for the cell's charge, so they aren't transition levels. The nearest atoms needn't all be bonded.", "host_band_edges_on_r²SCAN+rVV10's_structure_with_the_mean_potentials_aligned": {"r²SCAN+rVV10": {"valence_band_top_eV": 0.0, "conduction_band_bottom_eV": 0.26}, "HSE06": {"valence_band_top_eV": -0.16, "conduction_band_bottom_eV": 0.27}}, "host_static_permittivity_in_r²SCAN_principal_values": [32.1, 232.4, 232.4], "r²SCAN+rVV10": {"moments_and_shares": "within VASP's atomic spheres", "nearest_atoms_of_the_replaced_atom_Å": {"Te": [2.98, 3.01, 3.02, 3.16, 3.17, 3.17]}, "by_charge": {"-1": {"nearest_atoms_Å": {"Te": [2.72, 2.75, 2.78, 2.94, 2.96, 2.96]}, "guest_off_its_site_Å": 0.12, "largest_move_of_a_host_atom_Å": 0.38, "the_cell's_moment_μB": 3, "moment_on_the_guest_μB": 2.3, "highest_filled_orbital": {"eV": -0.3, "percent_on_the_guest": 2}, "lowest_empty_orbital": {"eV": 0.21, "percent_on_the_guest": 74}}, "-2": {"nearest_atoms_Å": {"Te": [2.69, 2.72, 2.74, 2.92, 2.95, 2.96]}, "guest_off_its_site_Å": 0.11, "largest_move_of_a_host_atom_Å": 0.41, "the_cell's_moment_μB": 2, "moment_on_the_guest_μB": 1.81, "highest_filled_orbital": {"eV": -0.07, "percent_on_the_guest": 65}, "lowest_empty_orbital": {"eV": 0.39, "percent_on_the_guest": 2}}}}, "HSE06": {"moments_and_shares": "Hirshfeld's and Voronoi's, in our DFT code", "nearest_atoms_of_the_replaced_atom_Å": {"Te": [2.97, 3.0, 3.0, 3.15, 3.16, 3.16]}, "by_charge": {"-1": {"nearest_atoms_Å": {"Te": [2.76, 2.78, 2.8, 2.98, 2.98, 2.99]}, "guest_off_its_site_Å": 0.12, "largest_move_of_a_host_atom_Å": 0.33, "the_cell's_moment_μB": 3, "moment_on_the_guest_μB": 2.54, "highest_filled_orbital": {"eV": -0.3, "percent_on_the_guest": 1}, "lowest_empty_orbital": {"eV": 0.66, "percent_on_the_guest": 2}}, "-2": {"nearest_atoms_Å": {"Te": [2.73, 2.75, 2.78, 3.01, 3.04, 3.04]}, "guest_off_its_site_Å": 0.05, "largest_move_of_a_host_atom_Å": 0.31, "the_cell's_moment_μB": 2, "moment_on_the_guest_μB": 1.88, "highest_filled_orbital": {"eV": -0.23, "percent_on_the_guest": 12}, "lowest_empty_orbital": {"eV": 0.67, "percent_on_the_guest": 1}}}}, "DD-RSH-CAM": {"moments_and_shares": "Hirshfeld's and Voronoi's, in our DFT code", "nearest_atoms_of_the_replaced_atom_Å": {"Te": [2.98, 3.01, 3.01, 3.16, 3.17, 3.17]}, "by_charge": {"-1": {"is_settled": false, "nearest_atoms_Å": {"Te": [2.84, 2.85, 2.87, 3.02, 3.02, 3.04]}, "guest_off_its_site_Å": 0.1, "largest_move_of_a_host_atom_Å": 0.25, "the_cell's_moment_μB": 3, "moment_on_the_guest_μB": 2.8, "highest_filled_orbital": {"eV": -0.31, "percent_on_the_guest": 1}, "lowest_empty_orbital": {"eV": 0.48, "percent_on_the_guest": 1}}}}}, "structure": {"host": {"relaxed_in": "r²SCAN+rVV10", "relaxed_by": "our DFT code", "cell": {"a": 4.286, "c": 30.922}, "sites": [["Sb", "6c", 0, 0, 0.3973], ["Te", "3a", 0, 0, 0], ["Te", "6c", 0, 0, 0.2145]], "starting_structure": "a measured one from the Crystallography Open Database"}, "defect_in_r²SCAN+rVV10": {"supercell_vectors_Å": [[10.716, -3.712, 0.0], [-4.286, 2.475, -10.307], [0.0, 14.849, 0.0]], "the_16_nearest_atoms_from_the_guest_by_charge_Å": {"-1": [["Te", -0.01, 2.23, 1.55], ["Te", 1.95, -1.12, 1.57], ["Te", -1.99, -1.15, 1.57], ["Te", -2.02, 1.18, -1.78], ["Te", 0.02, -2.33, -1.82], ["Te", 2.05, 1.19, -1.78], ["Sb", -2.08, -3.66, 0.07], ["Sb", -4.22, 0.0, 0.08], ["Sb", 4.24, 0.0, 0.12], ["Sb", -2.14, 3.67, 0.14], ["Sb", 2.13, 3.68, 0.14], ["Sb", 2.15, -3.68, 0.07], ["Sb", 0.03, 2.49, -3.85], ["Sb", -2.11, -1.21, -3.89], ["Sb", 2.19, -1.21, -3.86], ["Te", 0.0, -4.9, 1.79]], "-2": [["Te", -0.02, 2.21, 1.54], ["Te", 1.93, -1.11, 1.56], ["Te", -1.97, -1.13, 1.53], ["Te", 2.01, 1.18, -1.76], ["Te", -2.03, 1.18, -1.78], ["Te", 0.01, -2.33, -1.83], ["Sb", -2.1, -3.64, 0.07], ["Sb", -4.22, -0.01, 0.09], ["Sb", 4.22, -0.01, 0.13], ["Sb", -2.11, 3.66, 0.14], ["Sb", 2.14, -3.64, 0.08], ["Sb", 2.1, 3.68, 0.15], ["Sb", 0.03, 2.49, -3.85], ["Sb", -2.12, -1.21, -3.89], ["Sb", 2.19, -1.21, -3.86], ["Te", -0.01, -4.89, 1.79]]}}}, "notes": {"on all the methods": ["Charges from +2 to −2 were calculated, in a supercell of 50 atoms whose images lie 11.3 Å apart. There, at one mean-value k-point, away from Γ, VASP relaxed 47 defect structures with PBEsol, and then, with r²SCAN+rVV10, the best at each charge that the defect held. A relaxation stops, often at its first step in the second functional, once it is predicted to gain under 4 meV more in the first or 8 meV in the second (16 after its first step), and that gain is counted. One that runs out of steps may have up to 50 meV left. The size correction (after Kumagai and Oba) uses a static permittivity of 32 to over 200 by axis. Across a direct gap of only 0.29 eV that permittivity may be too large, and so the correction too small. It may also be unconverged. Of the structures in PBEsol, 12 began from random distortions, at charges of 0, −1 and −2. Where PBEsol left other forms near the best there, the lowest few were relaxed in r²SCAN+rVV10 too. That stage found no clearly lower state that is counted.", "An electron that might trap itself beside it wasn't sought.", "Only the nearest neighbours are listed, so longer bonds may be left out.", "Every value leaves out spin–orbit coupling, which in r²SCAN+rVV10 narrows the host's gap by 0.16 eV (59%).", "The host was relaxed with its symmetry kept. On a coarser k-mesh that both codes took, VASP's gap with the supercell's PAW files differs from our DFT code's in HSE06 by −0.080 eV (−18.4%), and in DD-RSH-CAM by −0.078 eV (−27.9%). The conduction-band bottom is set by our DFT code's gap, so depths below it from VASP's cells would change by as much against VASP's own.", "DD-RSH-CAM's share of exact exchange comes from the electronic permittivity in r²SCAN, and wasn't made self-consistent. Fitted to the screening in the random-phase approximation on r²SCAN's bands, its inverse range is 1.18 Å⁻¹.", "Spin–orbit coupling closes the host's gap in r²SCAN, or nearly does, and may invert its bands, so that gap's change may understate how far the edges move.", "The search can still miss a lower structure. In 91 settled defects of a random sample, twelve further random starting structures at each charge that they held lowered the least energy at some Fermi level by over 0.1 eV in 11, in r²SCAN's first supercell. The median of those falls was 0.4 eV (17% of the gap), and the largest 1.9 eV. Counting unstable charges too, 27 of 424 states fell by over 0.1 eV. This record's values include no such further random structures.", "To scale any error here, 0.1 eV is 23% of this crystal's gap in HSE06. The tests and other runs of ours that the methods' notes cite mostly used earlier builds of the programs."], "on r²SCAN+rVV10": ["Aligned by the mean electrostatic potential, HSE06's valence-band top lies 0.16 eV below r²SCAN+rVV10's, and its conduction-band bottom 0.02 eV above r²SCAN+rVV10's, whose gap is 0.26 eV with the supercell's settings. Unless it is said below, a deep level stays put while those edges move, so its depth changes by that edge's shift.", "With r²SCAN+rVV10, VASP also relaxed the states that are stable or nearly so in a larger supercell, of 95 atoms whose images lie 14.9 Å apart, and corrected them likewise. That changed their energies by +0.03 eV at 0, +0.06 eV at −1 and +0.04 eV at −2. In that cell they and the perfect crystal were last relaxed with four k-points in place of one, which by itself changed their energies by up to 0.21 eV. The results include those changes, while the structures and the relaxation that follows a capture are the first cell's. Any other charge takes the change of the nearest one that was repeated. Counting from the valence-band top, the first cell alone gave (0/−1) not settled; (−1/−2) at 0.19 eV.", "The level (0/−1) isn't given: a further hole may well be held like the one before it, but this method can't show how deeply. It isn't known whether the defect can turn positive.", "At a charge of −1, with three unpaired electrons and 85% of the atoms' spin on one Co, it has 6 Te at 2.72 to 2.96 Å, where Sb had 6 Te at 3.00 to 3.17 Å. At a charge of −2, with two unpaired electrons and 91% of the atoms' spin on one Co, it has 6 Te at 2.69 to 2.96 Å, where Sb had 6 Te at 3.00 to 3.17 Å.", "At a charge of −1 the defect can capture an electron from the conduction-band bottom, which frees 0.26 eV. The atoms then move, by 1.7 amu^½ Å in mass-weighted distance, and give 0.09 eV to phonons, so the emission peaks at 0.17 eV. Of that relaxation, 0.04 eV is the correction for the cell's size, mostly for the ions' polarisation beyond it. The motion and its forces are only those within the cell. They relax too little within the cell for the phonons' energy to be told from noise, but by a classical estimate the band is 0.16 eV wide at half its height at 300 K. As it came, that energy is 15 meV, for a Huang–Rhys factor of 5.9, which is only for information. The two states' parabolas cross 0.08 eV up, which is the classical barrier to capture without light. Any error in HSE06's gap passes into these energies. This isn't the light of a transition within Co's own d or f shells, which wasn't calculated. With so little relaxation the barrier can't be told from noise either. In our tests of an earlier version of this method in GaN, emission peaks were 0.15 to 0.9 eV too low, or 4 to 26% of its gap.", "Where Co has a partly filled d or f shell, its levels are less sure, since r²SCAN misplaces such a shell. That near the conduction-band bottom, and at so high a charge, (−1/−2) may not lie in the gap at all, given the error of the correction for the cell's size.", "These further numbers aren't settled. By r²SCAN+rVV10's own states, at +1, 0, −1 and −2, (0/−1) lies 0.13 eV inside the valence band.", "These numbers aren't settled, and are only for information. With the Fermi level at the valence-band top, the formation energy came out at 1.02 eV or less at a charge of 0. A bound isn't a run's energy, but that of the next charge with a weakly bound carrier added.", "The chemical potentials rest on energies at 0 K in r²SCAN+rVV10, by our DFT code, of the elements, the host and any competing phases, each relaxed within its symmetry and searched for lower magnetic states in small cells. Those phases were picked from lists of known and predicted crystals by earlier calculations and learned potentials' estimates, so one may have been missed. Unmeasured cells that seem to be only the host with a little of the guest weren't counted.", "The potentials depend on a compound of which our lists have no measured structure. If it isn't really so stable, the defect would usually cost less."], "on HSE06": ["Our DFT code then relaxed the perfect cell and five of the defect's structures in HSE06, on the same lattice but without dispersion forces. The perfect cell's atoms moved by up to 0.03 Å, which gained 0.04 eV, and the defect's structures were given the same moves beforehand. The valence-band top and the gap of 0.47 eV are HSE06's by our DFT code for the crystal's own cell, whose atoms were relaxed likewise, but on a k-mesh and with its symmetry kept. That widened the gap by 0.04 eV.", "At each structure's end our DFT code searched for a lower electronic state, with the net spin free. The atoms were held in that search, so it can miss a state that is lower only once they have moved. At a charge of 0 it found a state 0.08 eV lower, with a net moment of 2.0 μB, which isn't counted, since a carrier is in a band or a wide orbital there, which gains too much by exchange with itself in so small a cell.", "With r²SCAN+rVV10, VASP also relaxed the states that are stable or nearly so in a larger supercell, of 95 atoms whose images lie 14.9 Å apart, and corrected them likewise. That changed their energies by +0.03 eV at 0, +0.06 eV at −1 and +0.04 eV at −2. In that cell they and the perfect crystal were last relaxed with four k-points in place of one, which by itself changed their energies by up to 0.21 eV. HSE06 wasn't run in that cell, and its energies at those charges are given the same changes. Any other charge takes the change of the nearest one that was repeated.", "As the Fermi level rises through the gap, the defect's charge goes from 0 to −1, then −2. (0/−1) isn't settled: at a charge of 0, a further hole may well be held like the one before it, but this method can't show by how much. (−1/−2) lies 0.40 eV above the valence-band top and 0.07 eV below the conduction-band bottom. It isn't known whether the defect can turn positive.", "Counting from the valence-band top, the study from r²SCAN+rVV10's energies, in HSE06's gap of 0.43 eV on r²SCAN's structure, has (0/−1) not settled; (−1/−2) at 0.17 eV.", "At a charge of −1, with three unpaired electrons and 85% of the atoms' spin on one Co, it has 6 Te at 2.76 to 2.99 Å, where Sb had 6 Te at 2.99 to 3.16 Å. At a charge of −2, with two unpaired electrons and 92% of the atoms' spin on one Co, it has 6 Te at 2.73 to 3.04 Å, where Sb had 6 Te at 2.99 to 3.16 Å.", "The defect's own relaxation in HSE06 gained 0.02 eV at 0, 0.03 eV at −1 and 0.06 eV at −2.", "Where Co has a partly filled d or f shell, its levels are less sure, since its starting structures and spins come from semilocal functionals, and a hybrid too can misplace such a shell. That near the conduction-band bottom, and at so high a charge, (−1/−2) may not lie in the gap at all, given the error of the correction for the cell's size.", "These further numbers aren't settled. Another state at a charge of 0 isn't counted, since some of the charge is in a band. If it is counted, then by HSE06's own states, at 0, −1 and −2, (0/−1) lies 0.69 eV inside the valence band. The energy of so spread a hole depends on the cell. At its one k-point, the perfect crystal's highest filled level lies 0.29 eV below the valence-band top, and the hole gains up to 0.08 eV by exchange with itself."], "on DD-RSH-CAM": ["Our DFT code then relaxed the perfect cell and five of the defect's structures in DD-RSH-CAM, on the same lattice but without dispersion forces. The perfect cell's atoms moved by up to 0.01 Å, which gained 0.00 eV, and the defect's structures were given the same moves beforehand. The valence-band top and the gap of 0.28 eV are DD-RSH-CAM's by our DFT code for the crystal's own cell, whose atoms were relaxed likewise, but on a k-mesh and with its symmetry kept. That hardly changed the gap. DD-RSH-CAM's share of exact exchange falls from 100% at short range to 3% at long range, which is the inverse of the crystal's electronic permittivity, and is half way between at 0.4 Å.", "At each structure's end our DFT code searched for a lower electronic state, with the net spin free. The atoms were held in that search, so it can miss a state that is lower only once they have moved. At a charge of 0 it found a state 2.17 eV lower, with a net moment of 4.0 μB, which isn't counted, since a carrier is in a band or a wide orbital there, which gains too much by exchange with itself in so small a cell. At a charge of −2 it found a state 0.74 eV lower, with a net moment of 4.0 μB, which isn't counted, since a carrier is in a band or a wide orbital there, which gains too much by exchange with itself in so small a cell.", "With r²SCAN+rVV10, VASP also relaxed the states that are stable or nearly so in a larger supercell, of 95 atoms whose images lie 14.9 Å apart, and corrected them likewise. That changed their energies by +0.03 eV at 0, +0.06 eV at −1 and +0.04 eV at −2. In that cell they and the perfect crystal were last relaxed with four k-points in place of one, which by itself changed their energies by up to 0.21 eV. DD-RSH-CAM wasn't run in that cell, and its energies at those charges are given the same changes. Any other charge takes the change of the nearest one that was repeated.", "As the Fermi level rises through the gap, the defect's charge goes from 0 to −1. (0/−1) isn't settled: at a charge of 0, a further hole may well be held like the one before it, but this method can't show by how much. It isn't known whether the defect can turn positive.", "Counting from the valence-band top, the study from r²SCAN+rVV10's energies, in HSE06's gap of 0.4 eV, has (0/−1) not settled; (−1/−2) at 0.17 eV. That puts (−1/−2) 0.26 eV below HSE06's conduction-band bottom.", "At a charge of −1, with three unpaired electrons and 93% of the atoms' spin on one Co, it has 6 Te at 2.84 to 3.04 Å, where Sb had 6 Te at 2.99 to 3.17 Å.", "The defect's own relaxation in DD-RSH-CAM gained 0.04 eV at 0, 0.11 eV at −1 and 0.13 eV at −2.", "Where Co has a partly filled d or f shell, its levels are less sure, since its starting structures and spins come from semilocal functionals, and a hybrid too can misplace such a shell.", "These further numbers aren't settled. Another state at a charge of 0 isn't counted, since some of the charge is in a band. If it is counted, then by DD-RSH-CAM's own states, at 0, −1 and −2, (0/−1) lies 0.21 eV inside the valence band. The energy of so spread a hole depends on the cell. At its one k-point, the perfect crystal's highest filled level lies 0.30 eV below the valence-band top, and the hole gains up to 0.05 eV by exchange with itself."]}, "run_times": ["HSE06 single point, with a search for lower states, in our DFT code (50 atoms): 907 s on 8 vCPUs (Intel Xeon).", "HSE06 relaxation, with a search for lower states, in our DFT code, 6 runs (50 atoms): 772 to 17,785 s each on 8 vCPUs (AMD EPYC, Intel Xeon).", "HSE06 band edges of the host in our DFT code, 2 runs (5 atoms): 10 to 24 s each on 16 vCPUs (AMD EPYC, Intel Xeon).", "HSE06 relaxation of the host's own cell in our DFT code (5 atoms): 22 s on 8 vCPUs (Intel Xeon).", "DD-RSH-CAM single point, with a search for lower states, in our DFT code (50 atoms): 510 s on 8 vCPUs (Intel Xeon).", "DD-RSH-CAM relaxation, with a search for lower states, in our DFT code, 6 runs (50 atoms): 790 to 28,906 s each on 8 vCPUs (Intel Xeon).", "DD-RSH-CAM band edges of the host in our DFT code, 2 runs (5 atoms): 15 to 34 s each on 16 vCPUs (AMD EPYC, Intel Xeon).", "DD-RSH-CAM relaxation of the host's own cell in our DFT code (5 atoms): 43 s on 8 vCPUs (Intel Xeon).", "HSE06 single point of a reference in our DFT code, 2 runs (2 atoms): 23 to 239 s each on 8 vCPUs (AMD EPYC).", "r²SCAN+rVV10 single point, with a search for lower states, in our DFT code, 3 runs (50 atoms): 89 to 463 s each on 8 vCPUs (AMD EPYC, Intel Xeon).", "r²SCAN+rVV10 single point of a reference in our DFT code, 2 runs (2 atoms): 4 to 22 s each on 8 vCPUs (AMD EPYC)."]}